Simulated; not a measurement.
{"formula": "AgBiSe2", "space_group": "R-3m", "property": "point defect", "of": {"defect": "V on Bi's site"}, "method": {"name": "r²SCAN supercell at one k-point, searched from several starting structures in PBEsol, corrected for its size, and set against HSE06's band edges", "program": "VASP 6.6.1, with our DFT code for the band edges and the permittivity, and pydefect 0.10.1 for the correction", "known_error": "Twenty-nine levels of Ti to Cu, nearly all in tetrahedral semiconductors, were 0.2 eV from measured ones on average, but both in gaps of over 3.5 eV were 0.8 too high; formation energies were 0.5 eV off for Schottky and Frenkel pairs, nearly all in halides, and a like calculation of neutral oxygen vacancies was 0.8 eV off."}, "notes": ["Charges from +2 to −2 were calculated, in a supercell of 48 atoms whose images lie 10.9 Å apart. There, at one mean-value k-point, away from Γ, VASP relaxed 29 defect structures with PBEsol, and then, with r²SCAN, the best at each charge that the defect held. A relaxation stops, often at its first step in the second functional, once it is predicted to gain under 4 meV more in the first or 8 meV in the second, and that gain is counted. One that runs out of steps may have up to 50 meV left. The size correction (after Kumagai and Oba) uses a static permittivity of 41 to 105 by axis.", "Where V has a partly filled d or f shell, its levels are less sure, since r²SCAN misplaces such a shell.", "The remaining notes are on the crystal's structure and ground state.", "A measured crystal that otherwise matches it is reported with a distortion to a lower symmetry, which the calculated one lacks.", "r²SCAN puts Cu's and Ag's filled d levels too high, so such a compound's gap is typically 0.6 to 1.1 eV too narrow, and can close.", "With spin–orbit coupling a gap in r²SCAN is usually too narrow, so it needn't be nearer the real one than the gap without."], "caution": "Some of these results are doubtful; see the notes after them.", "structure": {"cell": {"a": 4.171, "c": 19.801}, "sites": [["Ag", "3a", 0, 0, 0], ["Bi", "3b", 0, 0, 0.5], ["Se", "6c", 0, 0, 0.2538]], "relaxed_in": "r²SCAN", "starting_structure": "a measured one from the Crystallography Open Database"}, "values": {"host_band_gap_eV": 0.72, "stable_charges": [0, -1], "transition_levels": [{"charges": "0/-1", "above_valence_band_eV": 0.4, "below_conduction_band_eV": 0.33}], "formation_energy_with_fermi_level_at_valence_band_top_eV": {"+2": 1.32, "+1": 1.17, "0": 0.87, "-1": 1.27}, "formation_energy_with_fermi_level_in_mid_gap_eV": 0.87, "growth_for_these_energies": {"favours_the_defect": "most", "chemical_potentials_from_elements_at_0_K_eV": {"V": -1.92, "Bi": -0.5}, "in_equilibrium_with": ["solid Ag₂Se from the Materials Project", "solid V₅Se₈ from the Materials Project", "solid V₃Se₄ from the Materials Project"]}, "unpaired_electrons": {"0": 2, "-1": 3}, "capture_of_a_carrier": {"charge_before": -1, "captures": "hole", "zero_phonon_line_eV": 0.4, "relaxation_energy_eV": 0.15, "mean_phonon_energy_meV": 15, "huang_rhys_factor": 9.6, "classical_barrier_to_nonradiative_capture_eV": 0.1, "emission_peak_if_radiative_eV": 0.25, "emission_width_at_300_K_eV": 0.21}}, "ground_state": {"method": "r²SCAN", "program": "our DFT code", "energy_above_hull_meV_per_atom": 0, "magnetic_order": "none"}, "notes_on_the_results": {"notes": ["Aligned by the mean electrostatic potential, HSE06's valence-band top lies 0.24 eV below r²SCAN's, and its conduction-band bottom level with r²SCAN's, whose gap is 0.48 eV with the supercell's settings. These values leave out spin–orbit coupling, which narrows the ground state's gap by 0.28 eV. Unless it is said below, a deep level stays put while those edges move, so its depth changes by that edge's shift.", "No positive state was found to be stable in the gap (though the crossing (+1/0) lies only 0.30 eV inside the valence band).", "At a charge of 0, with two unpaired electrons and 86% of the atoms' spin on one V, it has 6 Se at 2.63 to 2.67 Å, where Bi had 6 Se at 2.96 Å. At a charge of −1, with three unpaired electrons and 92% of the atoms' spin on one V, it has 6 Se at 2.70 to 2.75 Å, where Bi had 6 Se at 2.96 Å.", "At a charge of −1 the defect can capture a hole from the valence-band top, which frees 0.40 eV. The atoms then move, by 3.2 amu^½ Å in mass-weighted distance, and give 0.15 eV to phonons, so the emission peaks at 0.25 eV. Of that relaxation, 0.06 eV is the correction for the cell's size, mostly for the ions' polarisation beyond it. The motion and its forces are only those within the cell. By the forces that set off that motion, the phonons' mean energy is 15 meV, and so the Huang–Rhys factor is 9.6. That makes the band 0.11 eV wide at half its height in the cold, and 0.21 eV at 300 K. The two states' parabolas cross 0.10 eV up, which is the classical barrier to capture without light. Any error in HSE06's gap passes into these energies. Stiff modes rule the phonons' mean energy, so the Huang–Rhys factor is a lower bound. This isn't the light of a transition within V's own d or f shells, which wasn't calculated. In our tests in GaN, this method's emission peaks were 0.15 to 0.9 eV too low.", "At a charge of +1, where it isn't stable, the last carriers may be the band's own, which only so small a cell holds near the defect. Only the nearest neighbours are listed, so longer bonds may be left out.", "The remaining notes are on the crystal's structure and ground state.", "The crystal's relaxation began in space group P-3m1 with 12 atoms in the primitive cell, and ended within 0.03 Å of the higher symmetry of space group R-3m.", "Learned potentials relaxed some other structures of this formula and put them higher, and DFT didn't calculate them, so one may still be lower."]}, "run_times": {"this_property": ["Our DFT code, HSE06 single point with band energies (4 atoms, 196 k-points, bands at 7 k-points): 80 s on 16 vCPUs (AMD EPYC).", "Our DFT code, HSE06 single point (4 atoms, 196 k-points): 23 s on 16 vCPUs (AMD EPYC).", "Our DFT code, r²SCAN single point with band energies (4 atoms, 196 k-points, bands at 4 k-points): 7 s on 4 vCPUs (AMD EPYC).", "Our DFT code, r²SCAN DFPT Γ-point phonons, permittivity and Born charges with their ground state (4 atoms, 256 k-points, 1,372-point k-mesh for the density and further k-points of its own for the field's response): 53 s on 16 vCPUs (AMD EPYC).", "pydefect, finite-size charge corrections, 28 runs: 2 to 3 s each on 4 vCPUs, summing to 65 s.", "Its runs, timed or not, include those on the perfect crystal, and any on an element, but not those behind its hull of competing phases."]}}